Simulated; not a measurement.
{"formula": "NiIr3", "space_group": "Imm2", "property": "a calculation that gave no result", "of": {"calculation": "magnetocrystalline anisotropy", "settings": {"functional": "r2SCAN", "self-consistent": false}}, "method": {"name": "magnetocrystalline anisotropy, for the crystal as relaxed in r²SCAN", "program": "dft"}, "notes": ["The remaining notes are on the crystal's structure and ground state.", "r²SCAN can give a metal moments that are too large, or that the real one lacks, and can choose the wrong order."], "structure": {"cell": {"a": 2.709, "b": 8.592, "c": 4.656}, "sites": [["Ni", "2a", 0, 0, 0], ["Ir", "2b", 0, 0.5, -0.0002], ["Ir", "4d", 0, 0.2506, 0.6671]], "relaxed_in": "r²SCAN", "starting_structure": "a calculated one from the Alexandria database"}, "ground_state": {"method": "r²SCAN", "program": "dft", "energy_above_hull_meV_per_atom": 50, "magnetic_order": "ferromagnetic"}, "notes_on_the_results": {"notes": ["The anisotropy is not settled, since the finest k-mesh gives K = 0.15 MJ/m³, but only to within about 0.59. Spin–orbit coupling is added to the collinear state by second variation. In r²SCAN the spin moments within atomic spheres are Ni 1.02, Ir1 0.35, Ir2 0.34 μB. The net spin moment gives μ₀M = 0.43 T. The magnetic atoms are taken to be those of Ni. The finest k-mesh has 26,460 points, with 43 empty bands and a smearing of 0.1 eV.", "The remaining notes are on the crystal's structure and ground state.", "Another structure of this formula, one from the Materials Project in space group I4/mmm, lies 31 meV per atom below the crystal."]}, "run_times": {"this_calculation": ["r²SCAN single point with force-theorem magnetic anisotropy (4 atoms, 980 k-points, spin-polarised): 4.4 min on 4 vCPUs (Intel Xeon).", "r²SCAN single point with force-theorem magnetic anisotropy, 2 runs (4 atoms, 980 k-points, spin-polarised): 1.9 min (7,840-point k-mesh for the non-self-consistent bands) and 5.5 min (26,460-point k-mesh for the non-self-consistent bands) on 16 vCPUs (Intel Xeon).", "pymatgen, Ewald sums of magnetic dipoles: 1 s on 4 vCPUs (AMD EPYC).", "Together these used 2.3 vCPU-hours."]}}